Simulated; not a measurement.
{"formula": "NaIn5S8", "space_group": "F-43m", "property": "orbital make-up of the electronic states", "method": {"name": "r²SCAN, with Löwdin's projections of the states", "program": "our DFT code", "known_error": "In our tests on 61 crystals, our DFT code and VASP agreed within 0.05 eV on a centre and 1 point on a share nine times in ten, but another choice of orbitals often changes a share by 10 to 60% of itself, and typically moves a centre by 0.1 eV, or by 0.3 for an early metal's d and 0.7 for a metal's p."}, "notes": ["Our DFT code projects the states on free atoms' orbitals, made orthogonal by Löwdin's method, and our own script averages over energy, so counts and shares are approximate.", "A shell's centre is the mean energy of the middle 80% of its filled states, over all its element's atoms, and its marks are the means around their 10% and 90% points. Its count includes its share of the bonds, so a formally empty shell has one too.", "Energies are from the valence-band top, and states are counted down to −17 eV. A shell may have gaps between its marks, so its centre is a mean and needn't be a level. Weight in a distant band can pull a mark far out, and the centre too.", "The shares of the highest filled and the lowest empty state are means over any states that are degenerate with them. Those within 0.3 eV can differ, since a flatter band nearby can outweigh that state.", "The rest of the states lies in shells that aren't named, such as most elements' outer s, or in no orbital, as between the atoms. Most metals' empty p shells aren't projected on, so their neighbours' counts and shares take in part of that weight.", "These states are calculated without spin–orbit coupling, which would split In 5p."], "caution": "The crystal's structure or ground state is in some doubt; see the notes after the results.", "values": {"filled_shells": {"In 5s": {"electrons_per_atom": 0.9, "centre_eV": -5.48, "lower_mark_eV": -12.1, "upper_mark_eV": -3.3}, "In 5p": {"electrons_per_atom": 1.5, "centre_eV": null, "lower_mark_eV": null, "upper_mark_eV": -1.3}, "S 3p": {"electrons_per_atom": 4.7, "centre_eV": -1.74, "lower_mark_eV": -4.5, "upper_mark_eV": -0.2}}, "shares_within_0.3_eV_of_the_valence_band_top_percent": {"S 3p": 97, "In 5p": 1, "the rest": 2}, "shares_within_0.3_eV_of_the_conduction_band_bottom_percent": {"In 5s": 51, "S 3p": 14, "In 5p": 10, "the rest": 25}, "shares_of_the_highest_filled_state_percent": {"S 3p": 98, "the rest": 2}, "shares_of_the_lowest_empty_state_percent": {"In 5s": 56, "In 5p": 9, "S 3p": 6, "the rest": 28}}, "structure": {"cell": {"a": 10.965}, "sites": [["Na", "4a", 0, 0, 0], ["In", "4c", 0.25, 0.25, 0.25], ["In", "16e", 0.6314, 0.6314, 0.6314], ["S", "16e", 0.384, 0.384, 0.384], ["S", "16e", 0.8652, 0.8652, 0.8652]], "relaxed_in": "r²SCAN", "starting_structure": "a calculated one from the Alexandria database"}, "ground_state": {"method": "r²SCAN", "program": "our DFT code", "energy_above_hull_meV_per_atom": 21, "magnetic_order": "none"}, "notes_on_the_results": {"notes": ["Part of In 5p lies far down, among the s bands, which pull its lower mark down to −12.3 eV, and can pull its centre too, which comes out at −5.33 eV, so neither is given as a value.", "The remaining notes are on the crystal's structure and ground state.", "Learned potentials relaxed some other structures of this formula and put them higher, and DFT didn't calculate them, so one may still be lower.", "At its size, the gap in r²SCAN is typically 20 to 40% too narrow, by our tests, and can be under half the real one."]}, "run_times": {"this_property": ["Our DFT code, r²SCAN single point with density of states (14 atoms, 5×5×5 k-mesh, 9×9×9 k-mesh for the density of states): 21 s on 16 vCPUs (AMD EPYC)."]}}